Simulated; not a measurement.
{"formula": "Bi2Se3", "space_group": "R-3m", "property": "point defect", "of": {"defect": "interstitial Bi"}, "method": {"name": "DD-RSH-CAM supercell at one k-point, with the atoms relaxed from where r²SCAN+rVV10 left them after a search in PBEsol, and corrected for its size, with r²SCAN+rVV10's changes of energy in a larger supercell of 95 atoms", "program": "VASP 6.6.1, with our DFT code for the band gap and the permittivities, and pydefect 0.10.1 for the correction", "known_error": "This sort of defect wasn't checked systematically, but donors' levels deeper than 0.1 eV were 0.4 eV from measured ones on average, and anion vacancies' 0.2 eV; those tests had no larger supercell and no relaxation in the hybrid."}, "notes": ["Charges from +3 to +1 were calculated, in a supercell of 50 atoms whose images lie 11.0 Å apart. There, at one mean-value k-point, away from Γ, VASP relaxed 16 defect structures with PBEsol, and then, with r²SCAN+rVV10, the best at each charge that the defect held. A relaxation stops, often at its first step in the second functional, once it is predicted to gain under 4 meV more in the first or 8 meV in the second, and that gain is counted. One that runs out of steps may have up to 50 meV left. The size correction (after Kumagai and Oba) uses a static permittivity of 14 to 81 by axis.", "Only its likeliest places were calculated, so a lower one may have been missed. Only the nearest neighbours are listed, so longer bonds may be left out.", "A shallow level's depth isn't the hybrid's own, since the model takes its mass and permittivity from the study in r²SCAN.", "The remaining notes are on the crystal's structure and ground state.", "Without spin–orbit coupling, the gap in r²SCAN+rVV10 of a compound of Pb, Bi or Po can be far wider than the real one, as it is in PbTe and Bi₂Te₃.", "With spin–orbit coupling a gap in r²SCAN+rVV10 is usually too narrow, so it needn't be nearer the real one than the gap without."], "caution": "Some of these results are doubtful; see the notes after them.", "values": {"host_band_gap_eV": 0.69, "stable_charges": [3, 2, 1, 0], "further_charges_may_be_stable": true, "transition_levels": [{"charges": "+3/+2", "above_valence_band_eV": 0.68, "below_conduction_band_eV": 0.01, "kind": "shallow donor"}, {"charges": "+2/+1", "above_valence_band_eV": 0.69, "below_conduction_band_eV": 0.0, "kind": "shallow donor"}, {"charges": "+1/0", "above_valence_band_eV": 0.69, "below_conduction_band_eV": 0.0, "kind": "shallow donor"}]}, "structure": {"cell": {"a": 4.144, "c": 29.345}, "sites": [["Bi", "6c", 0, 0, 0.3992], ["Se", "3a", 0, 0, 0], ["Se", "6c", 0, 0, 0.2145]], "relaxed_in": "r²SCAN+rVV10", "starting_structure": "a measured one from the Crystallography Open Database"}, "ground_state": {"method": "r²SCAN+rVV10", "program": "our DFT code", "energy_above_hull_meV_per_atom": 0, "magnetic_order": "none"}, "notes_on_the_results": {"notes": ["VASP then relaxed the perfect cell and three of the defect's structures in DD-RSH-CAM, on the same lattice but without dispersion forces. The perfect cell's atoms moved by up to 0.04 Å, which gained 0.07 eV, and the defect's structures were given the same moves beforehand. The valence-band top is the perfect cell's highest level, moved by r²SCAN's step from its k-point to the true top. The gap of 0.69 eV is DD-RSH-CAM's by our DFT code on r²SCAN's structure, less the 0.04 eV by which relaxing narrowed it at the cell's k-point. Spin–orbit coupling is left out, and may narrow that gap by up to about 1 eV. DD-RSH-CAM's share of exact exchange falls from 100% at short range to 6% at long range, which is the inverse of the crystal's electronic permittivity, and is half way between at 0.4 Å.", "With r²SCAN+rVV10, VASP also relaxed the states that are stable or nearly so in a larger supercell, of 95 atoms whose images lie 14.3 Å apart, and corrected them likewise. That changed their energies by +0.14 eV at +3. DD-RSH-CAM wasn't run in that cell, and its energies at those charges are given the same changes.", "As the Fermi level rises through the gap, the defect's charge goes from +3 to +2, then +1, then 0. (+3/+2) is shallow: no deeper state of its electron was found, and a hydrogen-like model with a calculated band mass of 0.17 free-electron masses binds it by roughly 0.01 eV. (+2/+1) is shallow: no deeper state of its electron was found, and a hydrogen-like model with a calculated band mass of 0.17 free-electron masses binds it by under 0.01 eV. (+1/0) is shallow: no supercell had that charge, and a hydrogen-like model with a calculated band mass of 0.17 free-electron masses binds it by under 0.01 eV. No negative state was found to be stable in the gap.", "Counting from the valence-band top, the study from r²SCAN+rVV10's energies, in HSE06's gap of 0.8 eV, has (+3/+2) shallow, about 0.01 eV from the conduction-band bottom by a hydrogen-like model; (+2/+1) shallow, under 0.01 eV from the conduction-band bottom by a hydrogen-like model; (+1/0) shallow, under 0.01 eV from the conduction-band bottom by a hydrogen-like model.", "At a charge of +3, it has 6 Se at 2.86 Å and 2 Bi at 3.46 Å.", "In DD-RSH-CAM some of the charge is in a band at a charge of +2, so that state is left out.", "The defect's own relaxation in DD-RSH-CAM gained 0.02 eV at +3 and 0.02 eV at +1.", "No run was made at a charge of 0, so a deeper state there isn't ruled out. No run was made at a negative charge, since the search stops where PBEsol shows no level of the defect's own for more electrons, so such a state isn't ruled out.", "These further numbers aren't settled. A state at a charge of +2 isn't counted, since some of the charge is in a band. If it is counted, then by DD-RSH-CAM's own states, at +3, +2 and +1, (+3/+2) lies 0.26 eV inside the conduction band. The energy of so spread an electron depends on the cell. At its one k-point, the perfect crystal's lowest empty level lies 0.65 eV above the conduction-band bottom, and the electron gains up to 0.11 eV by exchange with itself."]}, "run_times": {"this_property": ["Our DFT code, r²SCAN DFPT permittivity and Born charges with their ground state (5 atoms, 338 k-points, further k-points of its own for the field's response): 28 s on 16 vCPUs (AMD EPYC).", "Our DFT code, RPA@r²SCAN dielectric matrix at one q-point with its ground state (5 atoms, 4 k-points, 1,306 empty bands, 150 eV screening cutoff): 9 s on 16 vCPUs (AMD EPYC).", "Our DFT code, DD-RSH-CAM single point (5 atoms, 121 k-points): 31 s on 16 vCPUs (AMD EPYC).", "Our DFT code, DD-RSH-CAM's screened stand-in single point with band energies (5 atoms, 121 k-points, bands at 4 k-points): 77 s on 16 vCPUs (AMD EPYC).", "Our DFT code, r²SCAN single point, 2 runs (5 atoms): 5 s (100 k-points) and 8 s (338 k-points) on 4 vCPUs (AMD EPYC).", "Our DFT code, r²SCAN single point with band energies, 3 runs (5 atoms): from 4 s (121 k-points, bands at 4 k-points) to 13 s (200 k-points, bands at 104 k-points) on 4 vCPUs (AMD EPYC), summing to 25 s.", "Our DFT code, HSE06 single point with band energies (5 atoms, 121 k-points, bands at 4 k-points): 66 s on 16 vCPUs (AMD EPYC).", "Our DFT code, r²SCAN DFPT Γ-point phonons, permittivity and Born charges with their ground state (5 atoms, 338 k-points, further k-points of its own for the field's response): 59 s on 16 vCPUs (AMD EPYC).", "pydefect, finite-size charge corrections, 23 runs: 2 to 4 s each on 4 vCPUs, summing to 54 s.", "Its runs, timed or not, include those on the perfect crystal, and the semilocal search for the defect's structures."]}}